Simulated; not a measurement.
{"formula": "GdCu2Si2", "space_group": "I4/mmm", "property": "surface energy and work function", "of": {"face": "(1 0 3)", "termination": "Cu, with Si at 0.28 Å beneath it as cut"}, "method": {"name": "r²SCAN on a slab", "program": "dft", "known_error": "In our r²SCAN tests on four faces of Fe and Ni, work functions were 0.25 to 1.0 eV too low, and Fe's mean surface energy matched measurement; other magnets' are untested."}, "notes": ["The slab was started in the crystal's magnetic order, and no other was tried at the face.", "The surface stress is rough: in our test on one face of a metal, it went from 0.8 to 1.9 N/m with the mesh and the thickness.", "The moments are sizes, for each element's outermost atoms, however deep those lie. Each is within a sphere whose radius is about 0.4 of its atom's shortest bond, so a change in that bond at the face changes the value by that alone.", "The slab is bare and stoichiometric. A learned potential (PET-OMat, with Tb for Gd) chose its cut and starting positions, from which r²SCAN relaxed it. A reconstruction may have been missed, and no other thickness was tried.", "The remaining notes are on the crystal's structure and ground state.", "r²SCAN can choose the wrong magnetic order in a metal."], "values": {"surface_energy_J_per_m2": 1.41, "work_function_eV": 4.13, "tensile_surface_stress_averaged_over_directions_N_per_m": 0.4, "outer_atoms_move_out_from_slab_middle_A": {"Cu": -0.31}, "moment_within_spheres_of_topmost_atoms_μB": {"Gd": 7.08}, "their_moment_within_spheres_in_the_crystal_μB": {"Gd": 7.08}}, "structure": {"cell": {"a": 3.991, "c": 9.901}, "sites": [["Gd", "2a", 0, 0, 0], ["Cu", "4d", 0, 0.5, 0.25], ["Si", "4e", 0, 0, 0.3807]], "relaxed_in": "r²SCAN", "starting_structure": "a calculated one from the Materials Project", "slab": {"atoms": 30, "thickness_A": 15.3, "surface_cell": {"a": 3.99, "b": 8.02, "gamma": 104.4}}}, "ground_state": {"method": "r²SCAN", "program": "dft", "energy_above_hull_meV_per_atom": 0, "magnetic_order": "antiferromagnetic"}, "notes_on_the_results": {"notes": ["The cut breaks 19.4 Gd–Cu (3.18 Å), 12.9 Gd–Si (3.06 Å), 6.5 Cu–Cu (2.82 Å), 6.5 Cu–Si (2.38 Å) and 3.2 Si–Si (2.36 Å) bonds per nm², for the two new faces together."]}, "run_times": {"this_property": ["The learned potential PET-OMat, first guess at the structure, which DFT may not use (10 atoms): 7 s on 4 vCPUs (AMD EPYC).", "The learned potential PET-OMat, screening and relaxations of candidate slabs, 4 runs: from 32 s (at most 96 atoms, 1 face) to 99 s (at most 96 atoms, 12 faces) on 16 vCPUs, summing to 4.1 min.", "r²SCAN relaxation in a fixed cell, 5 runs (spin-polarised, cell with vacuum): from 33 s (30 atoms, 50 k-points, 4 steps) to 3.4 min (30 atoms, 50 k-points, 5 steps) on 16 vCPUs, summing to 11 min.", "r²SCAN single point, 9 runs (spin-polarised): from 33 s (10 atoms, 1,372 k-points) to 5.2 min (40 atoms, 84 k-points, cell with vacuum) on 16 vCPUs, summing to 21 min.", "Together these used 9.6 vCPU-hours.", "These runs were for 5 cuts of its faces together."]}}